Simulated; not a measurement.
{"formula": "Ba2LuRuO6", "space_group": "Fm-3m", "property": "electric field gradients and quadrupole couplings", "method": {"name": "r²SCAN", "program": "dft", "known_error": "In our tests on 74 crystals, none a known magnet or with a U, 83 quadrupole couplings lay typically 10% from the measured ones, but small ones can be far off, and in four salts with nearly degenerate d orbitals Fe's Mössbauer splittings were mostly 1.6 to 3 times too large."}, "notes": ["The gradients are for atoms at rest. Vzz is the tensor's principal value of largest size. A coupling is the size of eQVzz/h, for the isotope's tabulated quadrupole moment Q (Stone, IAEA, INDC(NDS)-0833, 2021).", "Spin–orbit coupling is left out, which can move the gradients at and beside Lu. In our tests it moved some heavy elements' by next to nothing, and Bi's in Bi₂Se₃ by over half.", "The gradients are those of the magnetic state, whose order, uneven filling of the orbitals or slight distortion can give a site a gradient or an asymmetry that the structure's symmetry forbids. Where it makes a site's atoms differ, the largest is given. An NQR line leaves out the hyperfine field of that order, which would split it.", "The remaining notes are on the crystal's structure and ground state.", "r²SCAN can choose the wrong magnetic order, or give one to a crystal that really has none."], "caution": "The crystal's structure or ground state is in some doubt; see the notes after the results.", "values": {"sites": {"Ba": {"Vzz_1e21_V_per_m2": 0.177, "asymmetry": 0.0, "isotope": "137Ba", "quadrupole_coupling_size_MHz": 1.01, "highest_NQR_line_MHz": 0.506}, "Lu": {"Vzz_1e21_V_per_m2": -0.048, "asymmetry": 0.0, "isotope": "175Lu", "quadrupole_coupling_size_MHz": 4.01, "highest_NQR_line_MHz": 0.86}, "Ru": {"Vzz_1e21_V_per_m2": 0.006, "asymmetry": 0.0, "isotope": "101Ru", "quadrupole_coupling_size_MHz": 0.063, "highest_NQR_line_MHz": 0.019}, "O": {"Vzz_1e21_V_per_m2": 5.73, "asymmetry": 0.03, "Vzz_axis": "along ⟨100⟩ (along its bonds to Lu and Ru)", "isotope": "17O", "quadrupole_coupling_size_MHz": 3.55, "highest_NQR_line_MHz": 1.06}}}, "structure": {"cell": {"a": 8.281}, "sites": [["Ba", "8c", 0.25, 0.25, 0.25], ["Lu", "4a", 0, 0, 0], ["Ru", "4b", 0.5, 0.5, 0.5], ["O", "24e", 0.2633, 0, 0]], "relaxed_in": "r²SCAN", "starting_structure": "a measured one from the Crystallography Open Database"}, "ground_state": {"method": "r²SCAN", "program": "dft", "energy_above_hull_meV_per_atom": 0, "magnetic_order": "antiferromagnetic"}, "notes_on_the_results": {"notes": ["Among the atoms of O, Vzz lies along 3 different directions.", "By Löwdin's projections, O's p orbital along the axis of Vzz holds 1.55 electrons, and the two across it 1.69 each on average. These counts move charge from anions to cations, so they compare only between sites with like neighbours, and to about 0.03 electron. In our tests an imbalance of under 0.2 electron followed the gradient poorly.", "The remaining notes are on the crystal's structure and ground state.", "Without a U, the gap in r²SCAN of a compound with moments on an open d shell can be several times too narrow.", "The ground state leaves out spin–orbit coupling, which is strong on Ru, and can change or remove the moments, and with them the order and any gap."]}, "run_times": {"this_property": ["r²SCAN single point with electric field gradients (20 atoms, 150 k-points, spin-polarised): 18 s on 16 vCPUs (AMD EPYC).", "r²SCAN single point (20 atoms, 150 k-points, spin-polarised): 29 s on 16 vCPUs (AMD EPYC).", "Together these used 13 vCPU-minutes."]}}